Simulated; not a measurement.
{"formula": "Sc3In2Al", "space_group": "P4/mmm", "property": "relaxed structure and formation energy", "method": {"name": "r²SCAN", "program": "dft", "known_error": "On alloys and other crystals with few anions or none in our tests, it missed measured formation enthalpies by 0.05 eV per atom and volumes by 1.5% on average. Its competing phases and elements may have used any of our builds. Put on one zero, their energies agreed within 0.13 meV per atom in nine of ten, but about one magnetic run in fifty ended in another state."}, "notes": ["A learned potential took the relaxation's first steps, and DFT finished it. No distortion of lower symmetry was looked for, except any that an order of spins or orbitals brings, so the crystal may be unstable against one.", "The hull is built from a list of measured and predicted phases of these elements, in the same method. Most of those were relaxed by a learned potential and then loosely by DFT, which in a few left the potential's cell as it was.", "In our tests the cohesive energies of 22 transition metals missed by 0.4 eV per atom on average, and a compound carries its elements' errors in proportion.", "The states at the Fermi level are averaged over about 0.1 eV.", "A label such as Sc1 counts that element's sites, in the structure's order.", "The formation energy is relative to hcp Sc (ferromagnetic in r²SCAN, unlike the real metal; the moments lower that metal by about 40 meV per Sc atom), tetragonal In and fcc Al.", "Our list of phases has no other structure of this formula, so none was compared.", "r²SCAN can give a metal moments that are too large, or that the real one lacks, and can choose the wrong order."], "caution": "Some of these results are doubtful; see the notes after them.", "structure": {"cell": {"a": 3.152, "c": 12.867}, "sites": [["Sc", "1a", 0, 0, 0], ["Sc", "2g", 0, 0, 0.3447], ["In", "2h", 0.5, 0.5, 0.1712], ["Al", "1d", 0.5, 0.5, 0.5]], "relaxed_in": "r²SCAN", "before_relaxation": {"source": "a calculated one from the Alexandria database", "space_group": "P4/mmm", "cell": {"a": 3.154, "c": 12.938}, "sites": [["Sc", "1a", 0, 0, 0], ["Sc", "2g", 0, 0, 0.3481], ["In", "2h", 0.5, 0.5, 0.1724], ["Al", "1d", 0.5, 0.5, 0.5]]}}, "values": {"formation_energy_eV_per_atom": -0.523, "energy_above_hull_meV_per_atom": 7, "cohesive_energy_eV_per_atom": 3.93, "band_gap_eV": 0.0, "states_at_fermi_level_per_eV_per_atom": 0.53, "unenhanced_sommerfeld_coefficient_mJ_per_K2_per_mol_of_atoms": 1.25, "density_g_per_cm3": 5.09, "volume_Å3_per_atom": 21.3, "magnetic_order": "antiferromagnetic", "kind_of_order_is_decided_in_this_method": false, "net_moment_μB_per_formula_unit": 0.0, "dimensions_of_bonding": 3, "is_polar": false, "nearest_neighbours_Å": {"Sc–Al": 2.99, "Sc–In": 3.13}, "neighbours": {"Sc1": "8 In at 3.13 Å and 4 Sc at 3.15 Å [cuboctahedron]", "Sc2": "4 Al at 2.99 Å, 4 Sc at 3.15 Å and 4 In at 3.15 Å [cuboctahedron]", "In": "8 Sc (4 at 3.13 and 4 at 3.15 Å) and 4 In at 3.15 Å [cuboctahedron]", "Al": "8 Sc at 2.99 Å and 4 Al at 3.15 Å [cuboctahedron]"}, "lowest_mixture_of_other_formulas": [{"formula": "ScIn", "space_group": "P4/mmm", "share_of_atoms": 0.5, "formation_energy_eV_per_atom": -0.556, "structure_is_from": "the Materials Project"}, {"formula": "ScAl2", "space_group": "Fd-3m", "share_of_atoms": 0.25, "formation_energy_eV_per_atom": -0.53, "structure_is_from": "the Materials Project"}, {"formula": "Sc2In", "space_group": "P6_3/mmc", "share_of_atoms": 0.25, "formation_energy_eV_per_atom": -0.477, "structure_is_from": "the Materials Project"}], "energy_above_that_mixture_meV_per_atom": 7}, "notes_on_the_results": {"notes": ["The relaxed crystal is itself among the listed phases, one from Alexandria.", "The magnetic order is undecided, since the lowest states are too close to rank with confidence."]}, "run_times": {"relaxation_and_ground_state": ["The learned potential PET-MAD, first guess at the structure, which DFT may not use (6 atoms): 15 s on 4 vCPUs (AMD EPYC).", "r²SCAN single point, 15 runs: from 7 s (6 atoms, 324 k-points, light settings) to 27 s (6 atoms, 676 k-points, spin-polarised) on 4 vCPUs (AMD EPYC), summing to 3.6 min.", "r²SCAN single point, 6 runs (12 atoms, spin-polarised): from 7 s (200 k-points, light settings) to 13 s (360 k-points) on 16 vCPUs (AMD EPYC), summing to 60 s.", "r²SCAN relaxation, 6 runs (spin-polarised): from 12 s (6 atoms, 288 k-points, 6 steps) to 23 s (12 atoms, 360 k-points, 5 steps) on 16 vCPUs, summing to 1.7 min.", "r²SCAN single point with band energies (12 atoms, 338 k-points, bands at 120 k-points, spin-polarised): 21 s on 16 vCPUs (AMD EPYC).", "Together these used 64 vCPU-minutes."]}}